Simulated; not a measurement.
{"formula": "CsMgCl3·6H2O", "space_group": "C2/c", "property": "surface energy and band edges", "of": {"face": "(1 1 -1)", "terminations": ["H, with half a plane of H at 0.50 Å, O (out of HO) at 0.77 Å, H at 1.50 Å, H at 2.10 Å, HO2 (out of H2O2) at 2.45 Å and H at 2.64 Å beneath it as cut", "H (out of H2O2), with H at 0.50 Å, O at 0.77 Å, 2 Cl at 1.00 Å, CsH at 1.24 Å, H (out of HO) at 1.61 Å, O at 1.78 Å, half a plane of H at 1.91 Å, H at 2.24 Å and O at 2.47 Å beneath it as cut"]}, "method": {"name": "r²SCAN on a slab", "program": "dft"}, "notes": ["The cut isn't flat, but goes round some atoms.", "The cut breaks 2.9 Cs–Cl (3.39 to 3.41 Å) bonds per nm², besides 7.8 H–Cl (2.19 to 2.27 Å) contacts and 2.0 H···Cl (2.28 Å) hydrogen bonds, for the two new faces together.", "The slab's two sides differ, so its energy and stress are their means, and any pair of numbers is in the order of the terminations.", "The slab is bare and stoichiometric. A learned potential (PET-OMat) chose its cut.", "The remaining notes are on the crystal's structure and ground state.", "The gap in r²SCAN is typically 20 to 30% too narrow, by our tests."], "caution": "Some of these results are doubtful; see the notes after them.", "values": {"mean_surface_energy_J_per_m2": null, "ionisation_energy_eV": null, "electron_affinity_eV": null}, "structure": {"cell": {"a": 9.462, "b": 9.666, "c": 13.523, "beta": 90.35}, "sites": [["Cs", "4e", 0, 0.4818, 0.25], ["Mg", "4a", 0, 0, 0], ["O", "8f", 0.0842, 0.1887, 0.9623], ["O", "8f", 0.0971, 0.0107, 0.137], ["O", "8f", 0.1805, 0.093, 0.4441], ["H", "8f", 0.0519, 0.2814, 0.9793], ["H", "8f", 0.1244, 0.0708, 0.6748], ["H", "8f", 0.1404, 0.1997, 0.9027], ["H", "8f", 0.146, 0.0891, 0.1669], ["H", "8f", 0.1962, 0.1426, 0.3825], ["H", "8f", 0.2262, 0.4295, 0.5298], ["Cl", "4b", 0, 0.5, 0], ["Cl", "8f", 0.2331, 0.2487, 0.7547]], "relaxed_in": "r²SCAN", "starting_structure": "a measured one from the Crystallography Open Database", "slab": {"atoms": 138, "thickness_A": 18.2, "surface_cell": {"a": 6.76, "b": 15.09, "gamma": 90.8}}}, "ground_state": {"method": "r²SCAN", "program": "dft", "energy_above_hull_meV_per_atom": 0, "magnetic_order": "none"}, "notes_on_the_results": {"notes": ["As cut, the slab has an electric field inside, from a polar cut or from charge that passes between its sides, and it wasn't relaxed. Another termination of this face needn't have one. Such a field tilts a slab's levels, and makes its energy depend on its thickness. So its figures are unreliable, and none is given as a value.", "The remaining notes are on the crystal's structure and ground state.", "The crystal's relaxation began in space group P1 with 46 atoms in the primitive cell, and ended within 0.03 Å of the higher symmetry of space group C2/c."], "on_the_method": {"known_error": "None applies, since it gives no value."}}, "run_times": {"this_property": ["The learned potential PET-OMat, first guess at the structure, which DFT may not use (46 atoms): 21 s on 4 vCPUs (AMD EPYC).", "The learned potential PET-OMat, screening and relaxations of candidate slabs, 5 runs: from 3.5 min (at most 128 atoms, 1 face) to 19 min (at most 200 atoms, 9 faces) on 16 vCPUs, summing to 50 min.", "r²SCAN single point, 27 runs: from 13 s (92 atoms, 2 k-points, cell with vacuum) to 5.5 min (138 atoms, 32 k-points, cell with vacuum) on 16 vCPUs (AMD EPYC), summing to 39 min.", "r²SCAN relaxation in a fixed cell, 8 runs (cell with vacuum): from 53 s (92 atoms, 6 k-points, 7 steps) to 6.4 min (230 atoms, 4 k-points, 8 steps) on 16 vCPUs, summing to 17 min.", "r²SCAN single point with band energies, 5 runs: from 10 s (46 atoms, 12 k-points, bands at 1 k-point) to 4.8 min (230 atoms, 6 k-points, bands at 14 k-points, cell with vacuum) on 16 vCPUs (AMD EPYC), summing to 14 min.", "r²SCAN single point with band energies (46 atoms, 8 k-points, bands at 1 k-point): 20 s on 4 vCPUs (AMD EPYC).", "HSE06 single point with band energies (46 atoms, 8 k-points, bands at 3 k-points): 37 s on 16 vCPUs (AMD EPYC).", "HSE06 single point, 3 runs (92 atoms, cell with vacuum): from 62 s (4 k-points) to 75 s (2 k-points) on 16 vCPUs (AMD EPYC), summing to 3.3 min.", "Together these used 33 vCPU-hours.", "These runs were for 7 cuts of its faces together."]}}